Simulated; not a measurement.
{"formula": "Er3NiGaS7", "space_group": "P6_3", "property": "electric field gradients and quadrupole couplings", "method": {"name": "r²SCAN", "program": "our DFT code", "known_error": "In our tests on 74 crystals, none a known magnet or with a U, 83 quadrupole couplings lay typically 10% from the measured ones, but small ones can be far off, and in four salts with nearly degenerate d orbitals Fe's Mössbauer splittings were mostly 1.6 to 3 times too large."}, "notes": ["The gradients are for atoms at rest. Vzz is the tensor's principal value of largest size. A coupling is the size of eQVzz/h, for the isotope's tabulated quadrupole moment Q (Stone, IAEA, INDC(NDS)-0833, 2021). A site's number counts its element's sites in the structure's order.", "The gradient at Ni is less sure than the known error says. In our repeats of gradients over 0.3 × 10²¹ V/m² that passed our other checks, our DFT code's and VASP's sizes differed by over a quarter at 17 of 48 sites of Ni and 12 of 44 of Ir, against 4% of all others.", "The gradients are those of the magnetic state, whose order, uneven filling of the orbitals or slight distortion can give a site a gradient or an asymmetry that the structure's symmetry forbids. Where it makes a site's atoms differ, the largest is given. An NQR line leaves out the hyperfine field of that order, which would split it.", "Any hyperfine field from the 4f moments of Er is left out.", "The remaining notes are on the crystal's structure and ground state.", "Er is calculated as trivalent, with its 4f electrons held in the core, so their moment and levels are left out. Its PAW file is pslibrary's, regenerated with an added f projector that was set by agreement with VASP.", "r²SCAN can choose the wrong magnetic order, or give one to a crystal that really has none."], "caution": "The crystal's structure or ground state is in some doubt; see the notes after the results.", "structure": {"cell": {"a": 9.484, "c": 6.123}, "sites": [["Er", "6c", 0.1559, 0.3766, 0], ["Ni", "2a", 0, 0, 0.3358], ["Ga", "2b", "1/3", "2/3", 0.4273], ["S", "2b", "1/3", "2/3", 0.7933], ["S", "6c", 0.087, 0.567, 0.2671], ["S", "6c", 0.1027, 0.2336, 0.5962]], "relaxed_in": "r²SCAN", "starting_structure": "a calculated one from the Materials Project"}, "values": {"sites": {"Er": {"Vzz_1e21_V_per_m2": null}, "Ni": {"Vzz_1e21_V_per_m2": 1.09, "asymmetry": 0.0, "isotope": "61Ni", "quadrupole_coupling_size_MHz": 4.28, "highest_NQR_line_MHz": 2.14}, "Ga": {"Vzz_1e21_V_per_m2": -0.38, "asymmetry": 0.0, "Vzz_axis": "along c (towards a neighbouring S)", "isotope": "69Ga", "quadrupole_coupling_size_MHz": 1.59, "highest_NQR_line_MHz": 0.795}, "S1": {"Vzz_1e21_V_per_m2": 8.12, "asymmetry": 0.0, "isotope": "33S", "quadrupole_coupling_size_MHz": 13.6, "highest_NQR_line_MHz": 6.81}, "S2": {"Vzz_1e21_V_per_m2": 5.75, "asymmetry": 0.16, "isotope": "33S", "quadrupole_coupling_size_MHz": 9.65, "highest_NQR_line_MHz": 4.84}, "S3": {"Vzz_1e21_V_per_m2": -3.66, "asymmetry": 0.23, "isotope": "33S", "quadrupole_coupling_size_MHz": 6.14, "highest_NQR_line_MHz": 3.1}}}, "ground_state": {"method": "r²SCAN", "program": "our DFT code", "energy_above_hull_meV_per_atom": 14, "magnetic_order_without_4f_moments": "antiferromagnetic"}, "notes_on_the_results": {"notes": ["In 10²¹ V/m², Vzz comes out as −12.1 (asymmetry 0.19) at Er. That isn't given as a value, since the 4f electrons are frozen as a round shell, which leaves out their own gradient.", "By Löwdin's projections, Ga's p orbital along the axis of Vzz holds 0.60 electrons, and the two across it 0.58 each on average. These counts move charge from anions to cations, so they compare only between sites with like neighbours, and to about 0.03 electron. In our tests an imbalance of under 0.2 electron followed the gradient poorly.", "The remaining notes are on the crystal's structure and ground state.", "Without a U, the gap in r²SCAN of a compound with moments on an open d shell can be several times too narrow."]}, "run_times": {"this_property": ["Our DFT code, r²SCAN single point with electric field gradients (24 atoms, 96 k-points, spin-polarised): 1.8 min on 16 vCPUs (Intel Xeon).", "Our DFT code, r²SCAN single point (24 atoms, 96 k-points, spin-polarised): 72 s on 16 vCPUs (AMD EPYC).", "Together these used 47 vCPU-minutes."]}}